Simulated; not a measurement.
{"title": "Diffusion of Ga through NbB₂, by Nb vacancies", "series": ["Ga in conducting borides, oxides and phosphides, on a metal's site", "Guests in NbB₂, on the Nb site"], "method": "Plane-wave PAW DFT in our DFT code, in a neutral periodic cell of the ideal crystal, of fixed size, at 0 K, with no zero-point energy or spin–orbit coupling. The learned potential PET-OMat-S 1.0 proposed starting structures, and gives none of the values. r²SCAN relaxed them with quicker settings: a 2×2×2 k-mesh, a smearing of 0.2 eV, coarser grids, larger cores for a host's late metals, and plane waves that fade out around 390 eV. r²SCAN's energies are single points at those structures, on a 6×6×5 mesh (interpolated from a coarser one) with that cutoff at 390 eV and a search for lower electronic and magnetic states, and are extrapolated from a smearing of 0.1 eV to none. PBEsol, RPBE and optB86b-vdW gave single points on the coarse mesh, with spin only where r²SCAN has moments and with those structures stretched to each one's own lattice, and take r²SCAN's correction for the mesh.", "search": "The potential found 16 forms and tried 104 paths between them. r²SCAN then made 22 relaxations, screened the saddles that could matter by single points, and made 13 climbing-image elastic bands, from bent starts. No saddle's vibrations were calculated. The search allows one vacancy, within 5.6 Å of the guest, and at most one host atom on a wrong site, so it leaves out clusters of vacancies. This is diffusion through the perfect lattice, while in a real film grain boundaries are often much faster.", "definitions": "The migration barrier is the highest saddle of the lowest path found on which the guest can travel without end, over the defect's lowest form. The pair has to travel as a whole, so the vacancy must also get round the guest, or leave it and come back. A binding energy is positive where the two attract. The activation energies are the highest saddle over the lone guest on its site, with and without the cost of making the vacancy, and hold at low temperature while few guests are paired. But where a vacancy costs less than the binding energy, most guests on these sites are paired in equilibrium, so the one with equilibrium vacancies counts from the pair, and equals the migration barrier. Clusters aren't allowed for. A guest that prefers another sort of site has to pay that difference too. A removed host atom joins its own pure element (body-centred cubic Nb; α-rhombohedral B), so energies for different sites aren't for one equilibrium. A relaxation volume is by how much the defect would swell the crystal at a fixed shape (which the bulk modulus also assumes), and directions are on the conventional cell's three axes.", "known_errors": "Against measurements, the main method's activation energies with equilibrium vacancies, taken at a pure element's chemical potential or midway between the two and not at these records' narrower limits, were 51% off on average (2.25 eV, and at worst 101% too high, for Mo in MoSi₂) for 10 cases in TiC, ZrC, NbC, NiAl, MoSi₂, TiSi₂, CoSi₂ and TiN, and 9 were too high. That misses our mark for the values. The other functionals erred alike. The cell's size and the search's limits explain a part. The rest, which wasn't tested, is probably that real samples are off stoichiometry, and diffuse by clusters of defects or along boundaries. So diffusion in a real film may be many decades faster. The barrier wasn't checked apart from the other terms. In tests, a final mesh 1.6 times as dense moved 9 barriers by 0.01 eV on average (0.4% of their size, and 0.03 eV at most), and 21 vacancies' formation energies by 0.03 eV on average (1.4% of their size, and 0.13 eV at most). Cells of twice the size moved 14 barriers by 0.09 eV on average (3.0% of their size, and 0.39 eV at most), and 12 vacancies' formation energies by 0.07 eV on average (2.3% of their size, and 0.29 eV at most). VASP in our DFT code's place moved 7 barriers by 0.01 eV on average (0.3% of their size, and 0.02 eV at most), and 4 vacancies' formation energies by 0.01 eV on average (0.3% of their size, and 0.02 eV at most). The search can miss a lower path or form. Of 53 routes that a test searched again, twice as hard and with other potentials, 4 ended with a saddle or a resting form over 0.1 eV lower, and 2 with one that much higher, by up to 23% of the barrier. Binding energies are less sure in proportion. The denser mesh moved 7 of them by 0.03 eV on average (9% of their size, and 0.06 eV at most), and the larger cells moved 10 by 0.04 eV (10%, and 0.14 eV at most).", "host": {"name": "NbB₂", "structure": "AlB₂ type", "space_group": "P6/mmm (191)", "r²SCAN lattice constants, Å": [3.102, 3.102, 3.324], "r²SCAN bulk modulus, GPa": 297, "supercell": "192 sites, at least 12.41 Å from their images", "formation energy, eV per atom": {"r²SCAN": -0.75, "PBEsol": -0.79, "RPBE": -0.71, "optB86b-vdW": -0.74}, "r²SCAN mean Bader charges, e": {"Nb": 1.42, "B": -0.71}}, "values": {"migration barrier, eV": {"r²SCAN": 4.62, "PBEsol": 4.81, "RPBE": 4.44, "optB86b-vdW": 4.53}, "vacancy's formation energy, eV": {"against pure Nb": {"r²SCAN": 1.35, "PBEsol": 1.87, "RPBE": 1.36, "optB86b-vdW": 1.57}}, "binding energy of the lowest pair, eV": {"r²SCAN": 0.51, "PBEsol": 0.27, "RPBE": 0.32, "optB86b-vdW": 0.35}, "activation energy at a fixed concentration of vacancies, eV": {"r²SCAN": 4.11, "PBEsol": 4.54, "RPBE": 4.13, "optB86b-vdW": 4.18}, "r²SCAN binding energy of a pair 5.37 Å apart, partly with the quicker settings, eV": 0.06, "the path's highest hop that moves the guest": {"in which": "an atom of Nb moves 3.1 Å and the guest moves 1.88 Å", "its top over the lowest pair, eV": {"r²SCAN": 4.62, "PBEsol": 4.81, "RPBE": 4.44, "optB86b-vdW": 4.53}}, "directions": "That barrier is for travel within the (0 0 1) plane or any equivalent. A vacancy that goes further than 5.6 Å from the guest wasn't tried, and might open more directions at that barrier.", "migration barrier in all three dimensions (an upper bound), eV": {"r²SCAN": 8.16, "PBEsol": 8.34, "RPBE": 7.76, "optB86b-vdW": 8.08}, "agreement": "r²SCAN, PBEsol, RPBE and optB86b-vdW put the migration barrier from 4.44 to 4.81 eV, a spread of 8% of r²SCAN's value."}, "rates": {"about": "Each is log₁₀ of a rate in s⁻¹, as ν exp(−E/kT) with that functional's energy. ν is 4.4 THz, the frequency in a sine-shaped well of the limiting hop's r²SCAN height, length and mass. That leaves out the entropy and the number of equivalent hops, which can add two or more decades, and an error of 0.1 eV is 0.75 decades at 400 °C.", "one pair's passages over the highest saddle": {"100 °C": {"r²SCAN": -49.8, "PBEsol": -52.3, "RPBE": -47.4, "optB86b-vdW": -48.6}, "400 °C": {"r²SCAN": -22.0, "PBEsol": -23.4, "RPBE": -20.6, "optB86b-vdW": -21.3}, "800 °C": {"r²SCAN": -9.1, "PBEsol": -9.9, "RPBE": -8.2, "optB86b-vdW": -8.6}}}, "the lowest form, in r²SCAN": {"form": "The guest lies off the sites, 1.22 Å from the nearest. Empty sites: Nb (1.2 Å from the guest), Nb (1.9 Å from the guest).", "guest's nearest atoms' distances, Å": {"B": [2.03, 2.03, 2.03, 2.03]}, "guest's Bader charge, e": 0.77, "guest's Bader volume, Å³": 11.6, "guest's moment, μB": 0.0, "relaxation volume, Å³": -1.3, "atoms around the guest (x y z from it, Å)": "B 0.96 0.16 -1.78; B 0.96 0.16 1.78; B -0.62 -0.75 1.78; B -0.62 -0.75 -1.78; Nb -2.16 -1.62 0.00; Nb 2.49 1.05 0.00; B 0.92 1.96 -1.68; B 0.92 1.96 1.68; B -2.15 0.18 -1.67; B -2.15 0.18 1.67; B -0.59 -2.52 -1.65; B -0.59 -2.52 1.65; B 2.48 -0.75 -1.65; B 2.48 -0.75 1.65; B -0.61 2.82 -1.63; B -0.61 2.82 1.64; B -2.14 1.94 -1.64; B -2.14 1.94 1.64"}, "the highest saddle, in r²SCAN": {"on a hop in which": "an atom of Nb moves 3.1 Å and the guest moves 1.88 Å", "guest's nearest atoms' distances, Å": {"B": [2.22, 2.22, 2.36, 2.36, 2.36, 2.36, 2.61, 2.61, 2.61, 2.61], "Nb": [2.46, 2.79, 2.79]}, "guest's Bader charge, e": 0.68, "guest's Bader volume, Å³": 10.1, "guest's moment, μB": 0.0, "relaxation volume, Å³": 3.1, "atoms around the guest (x y z from it, Å)": "B 0.00 -1.39 -1.72; B 0.00 -1.39 1.72; B -1.54 -0.48 1.72; B -1.54 -0.48 -1.72; B 1.55 -0.48 -1.72; B 1.55 -0.48 1.72; Nb 0.01 2.46 0.00; B -1.49 1.34 -1.67; B -1.49 1.34 1.67; B 1.50 1.34 -1.67; B 1.50 1.34 1.67; Nb -1.57 -2.31 0.00; Nb 1.57 -2.31 0.00; B 0.00 2.18 -2.06; B 0.00 2.18 2.06; Nb -3.04 0.46 0.00; Nb 3.05 0.46 0.00; Nb 0.00 0.37 -3.45; Nb 0.00 0.37 3.45"}, "path": {"about": "Energies here are r²SCAN's with the quicker settings, over form A, which is the lowest with the final ones. These hops can be repeated without end, and each round advances the guest by 1.55 Å along [1 0 0] on average.", "forms": {"A": {"energy, eV": 0.0, "form": "The guest lies off the sites, 1.22 Å from the nearest. Empty sites: Nb (1.2 Å from the guest), Nb (1.9 Å from the guest)."}}, "hops": [{"from": "A", "to": "A", "in which": "the guest moves 0.65 Å", "top, eV": 0.01}, {"from": "A", "to": "A", "in which": "an atom of Nb moves 3.1 Å and the guest moves 1.88 Å", "top, eV": 4.59}]}, "notes_on_the_results": {"doubts": ["In r²SCAN this ideal crystal would gain by forming vacancies at any chemical potentials, so a real one probably differs from it, and nothing is given for an equilibrium."]}, "run_times": ["r²SCAN relaxation of the perfect supercell, in our DFT code (192 atoms): 84 s on 16 vCPUs (AMD EPYC).", "r²SCAN single points at the full cutoff, on the fine mesh with a search for lower electronic states, and on the coarse mesh, in our DFT code, 2 runs (191 to 192 atoms): 730 to 821 s each on 16 vCPUs (AMD EPYC).", "single points in PBEsol, RPBE, optB86b-vdW, in our DFT code, 2 runs (191 to 192 atoms): 158 to 238 s each on 8 vCPUs (AMD EPYC).", "relaxations of a reference crystal or molecule in each functional, in our DFT code, 8 runs (1 to 36 atoms): 5 to 217 s each on 8 vCPUs (AMD EPYC, Intel Xeon).", "a search for forms and paths with the learned potential PET-OMat-S 1.0, which only proposes structures (191 atoms): 4,130 s on 8 vCPUs (AMD EPYC).", "a stretch of the search for the lowest path, which is many r²SCAN relaxations and elastic bands, in our DFT code (191 atoms): 493 s on one H100.", "r²SCAN single points at the full cutoff, on the fine mesh with a search for lower electronic states, and on the coarse mesh, in our DFT code, 4 runs (191 to 192 atoms): 32 to 36 s each on one H100.", "single points in PBEsol, RPBE, optB86b-vdW, in our DFT code, 2 runs (191 to 192 atoms): 11 to 27 s each on one H100.", "a search for single sites' forms with the learned potential PET-OMat-S 1.0, which only proposes structures, 2 runs (191 to 192 atoms): 69 to 722 s each on 4 vCPUs (AMD EPYC).", "r²SCAN relaxations of one site, in our DFT code, 2 runs (191 to 192 atoms): 99 to 171 s each on 8 vCPUs (AMD EPYC, AMD EPYC 9755)."]}